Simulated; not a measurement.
{"reaction": "[Ir(OH)₄(H₂O)₂] + H⁺ + e⁻ ⇌ [Ir(OH)₃(H₂O)₃]", "what": "Reduction of Ir(IV) with only water's ligands, at a net charge of 0, to Ir(III), with a proton for each electron", "about": "An equilibrium in water at 25 °C and infinite dilution, of the sort that decides what wet etches, cleans and polishes dissolve and keep in solution. A complex here has one central atom, and is given in its lowest form found, with whatever number of bound waters that has. Ions and ligands are crossed to fill series, so many of these species would really precipitate, polymerise or react further, or form too slowly to be seen, and none of that is considered.", "series": ["Reduction of M(IV) with only water's ligands, at a net charge of 0, to M(III), with a proton for each electron", "Reduction of Ir(IV) with only water's ligands, at a net charge of q, to Ir(III), with a proton for each electron"], "method": {"solvent": "There are two models of the water, both inside a continuum. The fuller one gives each solute 12 explicit outer waters, beyond any that are bound to its centre. The other has no outer waters. The continuum has no hydrogen bonds, and hydrates small or highly charged ions too weakly, so without outer waters a reaction that neutralises charge is often too favourable by many powers of ten.", "structures": "The learned potential OrbMol-v2, with a cheap continuum and corrections from DFT, searched the number of bound waters, the donors, the protons' places, the shape and the conformation. The lowest forms were then relaxed in B3LYP-D4 by PySCF, in C-PCM water with SMD's radii, with def2-SVP on H to F, def2-TZVP on heavier atoms (less the main groups' f functions), and diffuse functions on N, chalcogens and halogens. They were ranked by their free energy in ωB97M-V, the main method, less 8 kJ/mol for each bound water, which is our estimate of its gain from outer waters. The lowest was given outer waters, as were any close second and any likely form with one or two more bound waters, which may last only among outer ones. The lowest of those was then taken, by that method and the potential's vibrations, or by DFT's own where those were in doubt. It's used in every method. The model with no outer waters uses the form from which that cluster was begun, which needn't be its own lowest. Except under its clusters, a species is described below as it is with no outer waters.", "outer_waters": "The learned potential searched about 250 arrangements of the outer waters on that form, and B3LYP-D4 relaxed the whole of the likeliest cluster in which the solute keeps its protons and ligands. Its vibrations are from one-sided differences of DFT's forces, less the potential's estimate of their anharmonic error. A solute X has the chemical potential of X(H₂O)₁₂, less that of (H₂O)₁₂ at a twelfth of the liquid's concentration. One minimum so stands for the liquid's many arrangements. Bound waters may come off as it relaxes, which leaves more than 12 outer ones, and those further ones are subtracted at water's own chemical potential. The solute's conformation isn't searched again among the waters, so it may keep an inner hydrogen bond that they would really open. A free ligand, or an ion with only water's ligands, usually has the mean of two or three independent searches. Any CCSD(T) value with outer waters is ωB97M-V's, plus what CCSD(T) changes in the reaction without them, in which each proton is for this counted as H₃O⁺ less H₂O. There is none if a species has another form among the waters.", "free_energies": "All methods share the terms for nuclear motion: a rigid rotor with B3LYP-D4's unscaled harmonic vibrations, from differences of its forces, with Grimme's free-rotor entropy for modes under about 100 cm⁻¹. Small imaginary wavenumbers, which waters' nearly free turns often give, count as real. The terms include the spin's multiplicity and the symmetry number, which for a complex and its clusters is that of its donors on the nearest ideal polyhedron, halved if it's chiral and its ligand isn't. A linear complex has the whole molecule's, if that is larger. Other forms, conformers and orbital degeneracy aren't counted. Solutes are at 1 mol/L, and water is the pure liquid.", "energies": "Final energies are single points by PySCF, in the def2-TZVPD basis with density fitting, in SMD's continuum of water at 25 °C, with SMD18's radii for Br and I and at least 2 Å for each metal. Elements past Kr have def2's scalar-relativistic core potentials, and there is no other relativity, no spin–orbit coupling and no counterpoise correction. The second continuum is C-PCM, with 1.2 times the van der Waals radii (1.32 Å for H, and at least 2.4 Å for metals) and no surface tensions. The values in a vacuum are on the same structures. There most ions with two or more negative charges don't bind their last electrons, which only the basis holds in. Open shells are unrestricted. Several fillings of the centre's open shell were tried where its levels lie close.", "water": "With outer waters, a water molecule's chemical potential is the step from (H₂O)₁₂ to (H₂O)₁₃, by the means of about 16 searches of each. Without them, it's that of one molecule in the continuum, at 55.34 mol/L.", "electrons": "The electron is at the standard hydrogen electrode, with H₂ gas at 1 bar calculated in the same method.", "properties": "Charges, spins and Wiberg's bond orders are of ωB97M-V's orbitals in SMD, in intrinsic atomic orbitals that are built on the free atoms' Hartree–Fock orbitals. The frontier levels are that calculation's too, where the lowest empty one is often a diffuse state, and the dipole is about the centre of mass.", "tests": "Of 464 species that were searched again with twice the starts, 13 came out over 14 kJ/mol lower with outer waters, which is 2.5 powers of ten in a constant, and 13 as much higher. The largest fall was 25 kJ/mol. Of 925 searches of outer waters on ions that had several, 1 ended over 25 kJ/mol above their middle one, or the lower of two. Such a stray is left out, but wouldn't be noticed in a complex with a ligand, which nearly always has only one. In 189 reactions with no outer waters, ωB97M-V/def2-QZVPPD was 2.9 kJ/mol from the main method on average (4.2% of their free energies' mean size). In 189 reactions with no outer waters, ωB97M-V by Psi4 was 0.9 kJ/mol from the main method on average (1.3% of their free energies' mean size).", "runs": "The runs below include those on rival forms, whose warnings needn't apply to the forms that are used."}, "results": [{"model": "with 12 outer waters", "equation": "[Ir(OH)₄(H₂O)₂] + H⁺ + e⁻ ⇌ [Ir(OH)₃(H₂O)₃]", "known_error": "Against 76 potentials that were measured, or follow from measured constants, ωB97M-V's values with 12 outer waters were 0.20 V off on average (34% of their mean size), with a mean error of +0.12. The other methods' average misses were: PBE0-D3(BJ) 0.19, r²SCAN-D4 0.31, CCSD(T) 0.08 (on 12). Between like-charged cases that differ only in the ion or the ligand, the 104 changes were off by 35% of their measured mean size, and 96% of the 83 of 0.2 V or more had the right sign. Within one oxidation state, the 46 changes were off by 14% of their measured mean size, and 100% of the 35 of 0.2 V or more had the right sign. The check of ωB97M-V, whose marks were 0.3 V, 50% and 85%, was passed. For the 4 with this case's charges, the mean error was +0.08. For the 47 with only water's ligands, the mean error was +0.14, with a standard deviation of 0.27. Too few have this ion to give an error for those.", "scatter": "Independent searches of one solute's outer waters scatter by about 6 kJ/mol, which here is a standard deviation of about 0.05 in the value.", "standard potential against the hydrogen electrode, in V": {"ωB97M-V": 1.04, "PBE0-D3(BJ)": 0.85, "r²SCAN-D4": 0.49}, "agreement": "The 3 methods agree in sign, and span 0.55, or 53% of ωB97M-V's value. They share the structures and the model of the water, whose errors aren't in that spread."}, {"model": "with no outer waters", "equation": "[Ir(OH)₄(H₂O)₂] + H⁺ + e⁻ ⇌ [Ir(OH)₃(H₂O)₃]", "known_error": "Against 76 potentials that were measured, or follow from measured constants, ωB97M-V's values with no outer waters were 0.47 V off on average (83% of their mean size), with a mean error of +0.43. The other methods' average misses were: PBE0-D3(BJ) 0.36, r²SCAN-D4 0.27, LC-ωPBE-D3(BJ) 0.44, CCSD(T) 0.29 (on 12). Between like-charged cases that differ only in the ion or the ligand, the 104 changes were off by 29% of their measured mean size, and 99% of the 83 of 0.2 V or more had the right sign. Within one oxidation state, the 46 changes were off by 18% of their measured mean size, and 100% of the 35 of 0.2 V or more had the right sign. The check of ωB97M-V, whose marks were 0.3 V, 50% and 85%, was missed. For the 4 with this case's charges, the mean error was +0.25. For the 47 with only water's ligands, the mean error was +0.43, with a standard deviation of 0.37. Too few have this ion to give an error for those.", "standard potential against the hydrogen electrode, in V": {"ωB97M-V": 0.77, "PBE0-D3(BJ)": 0.51, "r²SCAN-D4": 0.16, "LC-ωPBE-D3(BJ)": 0.63}, "agreement": "The 4 methods agree in sign, and span 0.61, or 79% of ωB97M-V's value. They share the structures and the model of the water, whose errors aren't in that spread.", "in_another_continuum": {"ωB97M-V in C-PCM": 0.75}}], "change_per_unit_of_pH_V": -0.059, "free_energy's_parts_kJ_per_mol, with H₂ as the reductant": {"ωB97M-V energy in a vacuum": -99.1, "ωB97M-V SMD solvation": -0.2, "B3LYP-D4 nuclear motion, with spin and symmetry": 24.6, "total with no outer waters": -74.7, "ωB97M-V change to the model with outer waters": -25.3, "total with 12 outer waters": -99.9}, "species": [{"species": "[Ir(OH)₄(H₂O)₂]", "spin": "doublet", "spins_tried": ["doublet"], "ωB97M-V_⟨S²⟩": 0.753, "coordination_number": 6, "shape": "octahedral", "opposite_each_other": ["H₂O and OH", "H₂O and OH", "OH and OH"], "bonds_to_the_centre": [{"donor": "OH", "B3LYP-D4_lengths_Å": [1.932, 1.97, 1.974, 1.996], "ωB97M-V_bond_orders": [0.73, 0.61, 0.59, 0.57]}, {"donor": "H₂O", "B3LYP-D4_lengths_Å": [2.133, 2.136], "ωB97M-V_bond_orders": [0.28, 0.27]}], "ωB97M-V_charges_e": {"Ir": 1.67, "OH, on average": -0.52, "H₂O, on average": 0.19}, "ωB97M-V_spin_on_the_centre": 0.72, "most_positive_proton": {"on": "O", "ωB97M-V_charge_e": 0.445, "B3LYP-D4_bond_length_Å": 0.974}, "ωB97M-V_levels_eV": {"highest filled": -9.071, "lowest empty": -0.958}, "ωB97M-V_dipole_D": 6.54, "ωB97M-V_SMD_solvation_energy_kJ_per_mol": -165.7, "B3LYP-D4_zero_point_energy_kJ_per_mol": 277.2, "symmetry_number": 2, "searched": {"relaxations by the learned potential": 396, "constitutions ranked by DFT": 14, "forms that DFT began to relax": 12}, "B3LYP-D4_harmonic_wavenumbers_cm⁻¹": "104 109 120 146 162 195 201 214 226 233 242 292 313 362 389 410 454 536 568 584 596 626 634 752 776 916 958 1003 1091 1590 1597 3700 3707 3727 3743 3754 3771 3773 3776", "B3LYP-D4_atoms_Å": "Ir 0.000 0.000 0.000; O 1.525 -0.875 -0.945; O -1.639 0.850 1.076; O 0.535 -0.949 1.641; O 1.049 1.566 0.421; O -1.185 -1.719 -0.436; O -0.757 0.793 -1.642; H -0.210 0.573 -2.414; H -2.038 -1.497 -0.852; H -1.351 1.527 1.714; H 1.804 -0.312 -1.683; H 1.949 1.432 0.078; H 1.347 -1.451 1.460; H -0.729 -2.306 -1.066; H -2.266 1.304 0.484", "its_clusters_with_outer_waters": [{"hydrogen_bonds_given_to_the_outer_waters": 6, "hydrogen_bonds_taken_from_them": 7, "ωB97M-V_charge_on_them_e": -0.02, "B3LYP-D4_bonds_to_the_centre_Å": {"OH": [1.946, 1.969, 2.004, 2.015], "H₂O": [2.068, 2.118]}, "ωB97M-V_chemical_potential_less_that_with_no_outer_waters_kJ_per_mol": -36.0}, {"hydrogen_bonds_given_to_the_outer_waters": 7, "hydrogen_bonds_taken_from_them": 7, "ωB97M-V_charge_on_them_e": -0.05, "B3LYP-D4_bonds_to_the_centre_Å": {"OH": [1.939, 1.984, 1.993, 2.02], "H₂O": [2.072, 2.11]}, "ωB97M-V_chemical_potential_less_that_with_no_outer_waters_kJ_per_mol": -41.4}, {"hydrogen_bonds_given_to_the_outer_waters": 8, "hydrogen_bonds_taken_from_them": 6, "ωB97M-V_charge_on_them_e": -0.03, "B3LYP-D4_bonds_to_the_centre_Å": {"OH": [1.929, 1.985, 1.99, 2.026], "H₂O": [2.093, 2.109]}, "ωB97M-V_chemical_potential_less_that_with_no_outer_waters_kJ_per_mol": -38.8}], "the_first_cluster's_B3LYP-D4_atoms_Å": "Ir 0.000 0.000 0.000; O 1.536 -0.970 -0.871; O -1.615 0.996 0.941; O 0.862 -0.211 1.757; O 0.817 1.741 -0.298; O -0.934 -1.813 0.341; O -0.975 0.153 -1.744; H -0.367 -0.026 -2.479; H -1.943 -1.833 0.324; H -1.262 1.457 1.764; H 2.240 -0.328 -1.076; H 1.641 1.663 -0.829; H 1.775 -0.517 1.630; H -0.636 -2.612 -0.203; H -1.962 1.686 0.307; O 1.135 -1.650 -3.465; H 1.249 -1.483 -2.492; H 0.288 -2.140 -3.546; O -2.353 2.416 -1.194; H -3.291 2.322 -1.416; H -1.900 1.656 -1.639; O 3.029 1.242 -1.914; H 3.831 1.781 -1.978; H 2.646 1.194 -2.827; O 2.371 -3.469 -0.503; H 3.033 -3.632 -1.191; H 2.132 -2.504 -0.594; O -1.259 -3.098 -3.463; H -2.011 -2.509 -3.203; H -1.588 -3.661 -4.180; O 1.672 0.882 -4.255; H 1.421 -0.062 -4.079; H 2.175 0.865 -5.083; O -0.329 1.885 3.063; H 0.271 1.138 2.831; H 0.101 2.668 2.642; O -0.281 -3.953 -1.008; H 0.704 -3.917 -0.975; H -0.546 -3.751 -1.934; O -3.547 -2.038 0.153; H -3.927 -1.295 0.676; H -3.594 -1.760 -0.791; O -4.173 0.098 1.772; H -4.798 0.762 1.443; H -3.287 0.452 1.544; O 0.756 3.807 1.413; H 0.818 3.071 0.744; H 1.671 4.078 1.580; O -3.071 -1.309 -2.452; H -3.642 -0.796 -3.044; H -2.329 -0.695 -2.180"}, {"species": "[Ir(OH)₃(H₂O)₃]", "spin": "singlet", "spins_tried": ["singlet"], "coordination_number": 6, "shape": "octahedral", "opposite_each_other": ["H₂O and OH", "H₂O and OH", "H₂O and OH"], "bonds_to_the_centre": [{"donor": "OH", "B3LYP-D4_lengths_Å": [2.012, 2.012, 2.013], "ωB97M-V_bond_orders": [0.55, 0.55, 0.55]}, {"donor": "H₂O", "B3LYP-D4_lengths_Å": [2.145, 2.145, 2.146], "ωB97M-V_bond_orders": [0.27, 0.27, 0.27]}], "ωB97M-V_charges_e": {"Ir": 1.3, "OH, on average": -0.6, "H₂O, on average": 0.17}, "most_positive_proton": {"on": "O", "ωB97M-V_charge_e": 0.437, "B3LYP-D4_bond_length_Å": 0.973}, "ωB97M-V_levels_eV": {"highest filled": -8.283, "lowest empty": 0.636}, "ωB97M-V_dipole_D": 6.12, "ωB97M-V_SMD_solvation_energy_kJ_per_mol": -165.9, "B3LYP-D4_zero_point_energy_kJ_per_mol": 302.1, "symmetry_number": 3, "searched": {"relaxations by the learned potential": 264, "constitutions ranked by DFT": 5, "forms that DFT began to relax": 6}, "B3LYP-D4_harmonic_wavenumbers_cm⁻¹": "85 91 106 122 133 144 183 187 190 201 202 209 221 228 249 372 389 390 554 554 556 590 604 608 700 707 709 907 910 921 1591 1592 1594 3699 3701 3704 3762 3764 3764 3772 3772 3774", "B3LYP-D4_atoms_Å": "Ir 0.000 0.000 0.000; O 1.963 -0.441 0.046; O 0.172 0.995 -1.741; O -0.209 -1.034 1.868; O -0.454 -1.724 -0.932; O 0.457 1.830 1.023; O -2.090 0.484 -0.012; H 2.077 -1.268 -0.447; H 1.088 0.886 -2.039; H -0.716 -1.859 1.772; H 0.672 -1.314 2.177; H -0.375 -1.559 -1.884; H 0.505 2.557 0.376; H 1.337 1.806 1.438; H -2.591 -0.272 -0.369; H -2.289 1.222 -0.614", "its_clusters_with_outer_waters": [{"hydrogen_bonds_given_to_the_outer_waters": 7, "hydrogen_bonds_taken_from_them": 8, "ωB97M-V_charge_on_them_e": -0.16, "B3LYP-D4_bonds_to_the_centre_Å": {"OH": [2.038, 2.038, 2.043], "H₂O": [2.102, 2.109, 2.11]}, "ωB97M-V_chemical_potential_less_that_with_no_outer_waters_kJ_per_mol": -74.9}, {"hydrogen_bonds_given_to_the_outer_waters": 7, "hydrogen_bonds_taken_from_them": 6, "ωB97M-V_charge_on_them_e": -0.12, "B3LYP-D4_bonds_to_the_centre_Å": {"OH": [2.039, 2.046, 2.047], "H₂O": [2.104, 2.109, 2.114]}, "ωB97M-V_chemical_potential_less_that_with_no_outer_waters_kJ_per_mol": -61.8}, {"hydrogen_bonds_given_to_the_outer_waters": 9, "hydrogen_bonds_taken_from_them": 6, "ωB97M-V_charge_on_them_e": -0.12, "B3LYP-D4_bonds_to_the_centre_Å": {"OH": [2.04, 2.046, 2.047], "H₂O": [2.111, 2.113, 2.113]}, "ωB97M-V_chemical_potential_less_that_with_no_outer_waters_kJ_per_mol": -55.3}], "the_first_cluster's_B3LYP-D4_atoms_Å": "Ir 0.000 0.000 0.000; O 1.957 -0.414 -0.389; O -0.297 0.432 -1.970; O 0.269 -0.471 2.039; O -0.482 -1.944 -0.402; O 0.487 1.994 0.454; O -2.000 0.523 0.416; H 2.068 -1.370 -0.510; H 0.518 0.214 -2.446; H -0.606 -0.715 2.450; H 0.885 -1.249 2.189; H -0.747 -1.993 -1.333; H 1.001 2.467 -0.264; H 1.039 2.039 1.279; H -2.678 -0.059 -0.039; H -2.211 1.456 0.128; O 3.806 0.464 1.286; H 3.118 0.117 0.641; H 4.360 1.064 0.766; O 1.941 -2.494 2.424; H 1.614 -3.109 3.098; H 1.864 -2.982 1.562; O -0.848 2.912 -2.523; H -0.652 1.930 -2.364; H -1.189 2.979 -3.427; O 3.020 0.988 -2.361; H 3.981 0.982 -2.245; H 2.655 0.410 -1.625; O -2.513 -2.907 0.922; H -2.450 -3.870 0.998; H -1.688 -2.601 0.423; O 1.877 1.730 2.763; H 1.283 0.957 2.850; H 2.674 1.342 2.320; O -2.240 -0.971 2.851; H -2.401 -1.771 2.294; H -2.475 -0.241 2.247; O 1.732 3.258 -1.533; H 2.247 2.500 -1.910; H 0.908 3.296 -2.066; O -2.332 -0.872 -3.078; H -1.559 -0.354 -2.700; H -2.739 -0.288 -3.735; O 1.600 -3.490 -0.055; H 1.395 -4.422 -0.218; H 0.749 -2.977 -0.229; O -2.613 2.978 -0.454; H -2.337 3.668 0.168; H -2.005 3.070 -1.231; O -3.782 -1.061 -0.765; H -3.329 -1.091 -1.645; H -3.512 -1.878 -0.295"}], "run_times": ["a search by a learned potential (OrbMol-v2, with a cheap continuum), with single points by B3LYP-D4 in C-PCM water in PySCF, 3 runs (3 to 16 atoms): 18 to 190 s each on 8 vCPUs (AMD EPYC).", "relaxation of the likeliest forms by B3LYP-D4 in C-PCM water, in PySCF, 3 runs (15 to 16 atoms): 410 to 928 s each on 8 vCPUs (AMD EPYC).", "a search by a learned potential (OrbMol-v2, with a cheap continuum), with single points and forces by B3LYP-D4 in C-PCM water in PySCF, 3 runs (15 to 16 atoms): 123 to 226 s each on 8 vCPUs (AMD EPYC, Intel Xeon).", "relaxation of the likeliest forms by B3LYP-D4 in C-PCM water, in PySCF (3 atoms): 17 s on 4 vCPUs (AMD EPYC).", "vibrations by B3LYP-D4 in C-PCM water, in PySCF, 2 runs (2 to 3 atoms): 5 to 7 s each on 4 vCPUs (AMD EPYC).", "def2-TZVPD single points in PySCF, in four functionals in SMD water, and in ωB97M-V also in C-PCM and a vacuum, 9 runs (2 to 16 atoms): 5 to 379 s each on 4 vCPUs (AMD EPYC).", "vibrations by B3LYP-D4 in C-PCM water, in PySCF, 2 runs (15 to 16 atoms): 223 to 299 s each on 16 vCPUs (AMD EPYC, Intel Xeon).", "a search of outer waters by a learned potential (OrbMol-v2, with a cheap continuum), 6 runs (51 to 52 atoms): 523 to 1,001 s each on 32 vCPUs (AMD EPYC, Intel Xeon).", "relaxation with outer waters by B3LYP-D4 in C-PCM water, in PySCF, 6 runs (51 to 52 atoms): 647 to 1,089 s each on 16 vCPUs (AMD EPYC).", "vibrations with outer waters by B3LYP-D4 in C-PCM water, in PySCF, 15 runs (51 to 52 atoms): 1,337 to 3,025 s each on 32 vCPUs (AMD EPYC, Intel Xeon).", "def2-TZVPD single points in PySCF, in three functionals in SMD water, 6 runs (51 to 52 atoms): 999 to 1,774 s each on 16 vCPUs (AMD EPYC).", "relaxation by B3LYP-D4 in C-PCM water, in PySCF (2 atoms): 17 s on 4 vCPUs (AMD EPYC)."]}